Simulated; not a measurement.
{"formula": "BaSr2Zn3", "space_group": "P4/mmm", "property": "plasma frequency and Fermi velocity", "method": {"name": "r²SCAN", "program": "The DFT code and BoltzTraP2 26.3.1", "known_error": "In our tests on 28 metals, its plasma frequencies missed the measured ones by 13% in the median and were mostly too high, most of all in the magnets Fe and FeSn, at 1.7 and 2.6 times the measured."}, "notes": ["BoltzTraP2 interpolated the bands from 702 irreducible k-points. The sums over the Fermi surface are at 300 K, without spin–orbit coupling. The plasma frequency is Drude's, unscreened. All electrons are taken to have one mean free path λ, which isn't calculated. Correlations that make electrons heavier are left out."], "values": {"plasma_frequency_eV": 4.43, "rms_fermi_velocity_1e5_m_per_s": 5.98, "resistivity_times_mean_free_path_1e-16_ohm_m2": 16.0, "lowest_plasma_frequency_eV": 4.0, "highest_plasma_frequency_eV": 4.63, "resistivity_times_mean_free_path_along_best_axis_1e-16_ohm_m2": 14.3, "resistivity_times_mean_free_path_along_worst_axis_1e-16_ohm_m2": 21.1}, "structure": {"cell": {"a": 3.949, "c": 11.832}, "sites": [["Ba", "1a", 0, 0, 0], ["Sr", "2g", 0, 0, 0.3383], ["Zn", "1d", 0.5, 0.5, 0.5], ["Zn", "2h", 0.5, 0.5, 0.1811]], "relaxed_in": "r²SCAN", "starting_structure": "a calculated one from the Alexandria database"}, "ground_state": {"method": "r²SCAN", "program": "dft", "energy_above_hull_meV_per_atom": 41, "magnetic_order": "none"}, "notes_on_the_results": {"notes": ["The plasma frequency is 4.63 eV in the ab plane and 4.00 along c, with a root mean square of 4.43. On their own k-mesh, these sums have 0.65 states per eV and atom at the Fermi level.", "The resistivity times λ is 14.3 × 10⁻¹⁶ Ω m² in the ab plane and 21.1 along c, with a harmonic mean of 16.0."]}, "run_times": {"this_property": ["r²SCAN single point with band energies, 2 runs (6 atoms, 256 k-points): 17 s (bands at 56 k-points) and 17 s (bands at 126 k-points) on 4 vCPUs (AMD EPYC).", "r²SCAN single point with band energies, 5 runs (6 atoms, 256 k-points): from 7 s (bands at 300 k-points) to 11 s (bands at 320 k-points) on 16 vCPUs (AMD EPYC), summing to 43 s.", "BoltzTraP2, band interpolation and Boltzmann transport, 4 runs (6 atoms, 7 bands): from 8 s (56 irreducible k-points) to 10 s (126 irreducible k-points) on 4 vCPUs (AMD EPYC), summing to 36 s.", "Together these used 16 vCPU-minutes."]}}